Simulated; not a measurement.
{"formula": "TaNi2Te2S", "space_group": "P2_1/m", "property": "optical response and colour of a metal", "method": {"name": "r²SCAN+rVV10", "program": "dft", "known_error": "In our tests on 21 metals, its reflectance near 633 nm missed the measured one by 4 percentage points in the median, but by 19 to 28 in copper, TiN and AuAl₂, and in an earlier test by 38 in VN."}, "notes": ["The spectrum is that of independent particles, without local fields or spin–orbit coupling. The free electrons' damping isn't calculated, but taken as 0.1 eV. The transitions between bands are smeared by 0.1 eV, and their lifetimes, which would smooth peaks and dips, are left out.", "A reflectance is a flat surface's at normal incidence, and the colour is that of its mirror reflection in daylight. They and ε are means over polarisations. The film is free-standing and has that mean ε, and the sunlight is AM1.5G. The sphere is far smaller than the wavelength, and a value for a range is a mean over photon energy.", "Local fields would change ε most for light polarised perpendicular to its layers.", "The lowest plasmon is taken as the first energy at which ε₁ rises through zero with an ε₂ under 2, or under 5 if that zero is sharp. The strongest peak of energy loss can lie far higher. Over 8 eV ε₁ often grazes zero, so the plasmon can be many eV wide, and another zero could have counted. Its energy hasn't been tested against measurement."], "values": {"unscreened_plasma_energy_of_free_electrons_eV": 1.86, "least_unscreened_plasma_energy_over_polarisations_eV": 1.27, "polarisation_of_plasmon_and_onset": "in the direction in which the crystal conducts best", "lowest_plasmon_eV": 19.24, "interband_onset_eV": null, "reflectance_percent": {"450 nm": 42, "550 nm": 41, "633 nm": 41, "650 nm": 41}, "permittivity_at_633_nm": {"ε1": 9.1, "ε2": 13}, "interband_ε2": {"0.5 eV": 30, "0.75 eV": 16, "1 eV": 7.7, "1.25 eV": 7.8, "1.5 eV": 11, "2 eV": 13, "3 eV": 13, "5 eV": 7.8}, "colour_CIELAB": {"L*": 70, "a*": 3, "b*": -1, "C*": 3}, "sunlight_absorbed_by_an_opaque_piece_percent": 60, "daylight_through_a_10_nm_film_percent": 34, "width_of_hyperbolic_range_eV": 0.0, "absorption_of_a_small_sphere_in_water_um2_per_um3": {"400 to 700 nm": 11, "700 to 1350 nm": 4.5}, "mean_interband_ε2_from_800_to_2500_nm": 12}, "structure": {"cell": {"a": 7.224, "b": 3.693, "c": 10.032, "beta": 108.53}, "sites": [["Ni", "2e", 0.0484, 0.25, 0.4347], ["Ni", "2e", 0.585, 0.25, 0.0841], ["Ta", "2e", 0.2122, 0.25, 0.711], ["Te", "2e", 0.7063, 0.25, 0.4852], ["Te", "2e", 0.9689, 0.25, 0.1665], ["S", "2e", 0.5408, 0.25, 0.8513]], "relaxed_in": "r²SCAN+rVV10", "starting_structure": "a calculated one, made by putting other elements into a structure from the Materials Project or the Crystallography Open Database and relaxing it with the learned potential PET-OMat"}, "ground_state": {"method": "r²SCAN+rVV10", "program": "dft", "energy_above_hull_meV_per_atom": 50, "magnetic_order": "none"}, "notes_on_the_results": {"notes": ["The free electrons' plasma energy is 1.86 eV (2.4 along b, 1.8 at 45° from c and 1.3 at 26° from a). The plasmon is given for light polarised in the direction in which the crystal conducts best. That polarisation's ε₁ first rises through zero at 0.96 eV, but with an ε₂ of 14 that is too damped to count as a plasmon. The lowest zero that is sharp, or has little loss, is the plasmon at 19.24 eV.", "Up to 8 eV, the mean ε₂ of the transitions between bands has local peaks of 13 at 2.8 eV and 8.0 at 5.8 eV. For light polarised in the direction in which the crystal conducts best, the ε₂ of the transitions between bands is already over 1 at 0.3 eV, the lowest energy that is looked at, so no onset is given. A clear window, in which it stays under 1 just above the plasmon, is looked for only where the plasmon lies under 5 eV.", "At 633 nm, by axis, ε is 3.8 + 19i along b, 10 + 6.0i at 18° from a and 13 + 13i at 37° from c. Depending on the polarisation, the reflectance runs from 32 to 50%, a contrast of 18 points.", "Between 0.5 and 5 eV, a small sphere of it in water absorbs with its most prominent peak at 4.16 eV, where its cross-section for each volume is 49 μm² per μm³ and ε is −1.2 + 5.8i for the polarisation that absorbs most. The sphere's plasmon needs ε₁ near −3.5 and a small ε₂.", "From 6.29 eV to 8 eV, the highest that is looked at, ε₁ is negative for one polarisation and positive for another, and that is the widest of several such stretches. But to count as hyperbolic it has to be larger in size than ε₂ in both, and no such range is 0.05 eV wide. Within that stretch it comes nearest at 7.96 eV, where ε is −1.7 + 6.5i at 28° from c and 1.7 + 6.2i at 46° from a."]}, "run_times": {"this_property": ["r²SCAN+rVV10 single point with independent-particle optics (12 atoms, 240 k-points, 120-point k-mesh for the optics, 191 bands, k·p interpolation between the k-points): 50 s on 16 vCPUs (AMD EPYC)."]}}